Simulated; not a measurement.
{"formula": "TiZn5", "space_group": "Immm", "property": "orbital make-up of the electronic states", "method": {"name": "r²SCAN, with Löwdin's projections of the states", "program": "our DFT code", "known_error": "In our tests on 61 crystals, our DFT code and VASP agreed within 0.05 eV on a centre and 1 point on a share nine times in ten, but another choice of orbitals often changes a share by 10 to 60% of itself, and typically moves a centre by 0.1 eV, or by 0.3 for an early metal's d and 0.7 for a metal's p."}, "notes": ["Our DFT code projects the states on free atoms' orbitals, made orthogonal by Löwdin's method, and our own script averages over energy, so counts and shares are approximate.", "A shell's centre is the mean energy of the middle 80% of its filled states, over all its element's atoms, and its marks are the means around their 10% and 90% points. Its count includes its share of the bonds, so a formally empty shell has one too.", "In our tests against measurement (in arXiv:1505.05245 and arXiv:2007.11150), r²SCAN put the d states of Zn and Cd 1.6 to 3.2 eV too high.", "Energies are from the Fermi level, and states are counted down to −17 eV. A shell may have gaps between its marks, so its centre is a mean and needn't be a level. Weight in a distant band can pull a mark far out, and the centre too.", "Densities of states are of both spins, and are converged to about 5%, except beside narrow peaks and in dips. Those at the Fermi level are averaged over about 0.1 eV, so beside a steep edge they take in its tail.", "The rest of the states lies in shells that aren't named, such as most elements' outer s, or in no orbital, as between the atoms. Most metals' empty p shells aren't projected on, so their neighbours' counts and shares take in part of that weight.", "The remaining notes are on the crystal's structure and ground state.", "r²SCAN can give a metal moments that are too large, or that the real one lacks, and can choose the wrong order."], "caution": "The crystal's structure or ground state is in some doubt; see the notes after the results.", "values": {"filled_shells": {"Ti 3d": {"electrons_per_atom": 3.4, "centre_eV": -1.22, "lower_mark_eV": -4.8, "upper_mark_eV": -0.2}, "Zn 3d": {"electrons_per_atom": 10.0, "centre_eV": -7.46, "lower_mark_eV": -8.1, "upper_mark_eV": -6.9}}, "states_at_the_fermi_level_per_eV_per_atom": 0.46, "mean_states_per_eV_per_atom_in_ranges_from_the_fermi_level": {"−1.5 to 0 eV": 0.52, "−0.3 to 0 eV": 0.59, "0 to 0.3 eV": 0.4, "0 to 1.5 eV": 0.36}, "shares_at_the_fermi_level_percent": {"Ti 3d": 64, "Zn 3d": 2, "the rest": 34}, "states_at_the_fermi_level_per_eV_per_atom_of_its_element": {"Ti 3d": 1.79, "Zn 3d": 0.012}}, "structure": {"cell": {"a": 4.147, "b": 5.567, "c": 7.724}, "sites": [["Ti", "2a", 0, 0, 0], ["Zn", "2d", 0.5, 0, 0.5], ["Zn", "8l", 0, 0.2497, 0.3361]], "relaxed_in": "r²SCAN", "starting_structure": "a calculated one from the Alexandria database"}, "ground_state": {"method": "r²SCAN", "program": "our DFT code", "energy_above_hull_meV_per_atom": 61, "magnetic_order": "antiferromagnetic", "kind_of_order_is_decided_in_this_method": false}, "notes_on_the_results": {"notes": ["Within 1.5 eV of the Fermi level the density of states, per eV and atom and averaged over about 0.1 eV, is highest (0.62) at −0.45 eV. It stays above half of that from −2.08 to +0.97 eV, which reaches beyond those 1.5 eV. Within 1.5 eV of the Fermi level it is lowest (0.20) at +1.15 eV.", "The remaining notes are on the crystal's structure and ground state.", "Another structure of this formula, one from Alexandria in space group Cmmm, lies 44 meV per atom below the crystal.", "The magnetic order is undecided, since the lowest states are too close to rank with confidence."]}, "run_times": {"this_property": ["Our DFT code, r²SCAN single point with density of states (12 atoms, 294 k-points, 1,690-point k-mesh for the density of states, spin-polarised): 2.0 min on 16 vCPUs (Intel Xeon)."]}}